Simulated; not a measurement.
{"formula": "PaRuB4", "space_group": "Cmmm", "property": "relaxed structure and formation energy", "method": {"name": "r²SCAN", "program": "dft", "known_error": "On compounds of Pa to Cm in our tests, with or without rVV10, it missed over 50 measured formation enthalpies by 0.07 to 0.08 eV per atom and 147 volumes by 2.2% on average. Its competing phases and elements may have used any of our builds. Put on one zero, their energies agreed within 0.13 meV per atom in nine of ten, but about one magnetic run in fifty ended in another state."}, "notes": ["A learned potential took the relaxation's first steps, and DFT finished it. No distortion of lower symmetry was looked for, except any that an order of spins or orbitals brings, so the crystal may be unstable against one.", "The values with spin–orbit coupling rest on a further run, with no atom moved. All the others leave it out. With Pa to Cm we haven't tested the coupling's effect on the formation energy against measurement, and it can differ much between functionals and between programs.", "The hull is built from a list of measured and predicted phases of these elements, in the same method. Most of those were relaxed by a learned potential and then loosely by DFT, which in a few left the potential's cell as it was.", "In our tests the cohesive energies of 22 transition metals missed by 0.4 eV per atom on average, and a compound carries its elements' errors in proportion.", "In our tests the cohesive energies of Th to Cm missed by up to 1 eV per atom.", "The states at the Fermi level are averaged over about 0.1 eV.", "A label such as B1 counts that element's sites, in the structure's order.", "Few compounds of Pa have been made, so a missing competing phase is likelier than usual.", "Protactinium has no stable isotope, so this crystal is radioactive.", "DFT can miss strong correlation in the 5f bands of protactinium, so the real states at the Fermi level may be quite different."], "structure": {"cell": {"a": 7.339, "b": 9.412, "c": 3.597}, "sites": [["Pa", "4i", 0, 0.1999, 0], ["Ru", "4g", 0.311, 0, 0], ["B", "4h", 0.1222, 0, 0.5], ["B", "4j", 0, 0.4089, 0.5], ["B", "8q", 0.2229, 0.3417, 0.5]], "relaxed_in": "r²SCAN", "before_relaxation": {"source": "a calculated one from the Alexandria database", "space_group": "Cmmm", "cell": {"a": 7.364, "b": 9.443, "c": 3.602}, "sites": [["Pa", "4i", 0, 0.2001, 0], ["Ru", "4g", 0.3114, 0, 0], ["B", "4h", 0.1219, 0, 0.5], ["B", "4j", 0, 0.4087, 0.5], ["B", "8q", 0.2232, 0.3416, 0.5]]}}, "values": {"formation_energy_eV_per_atom": -0.66, "energy_above_hull_meV_per_atom": 0, "cohesive_energy_eV_per_atom": 6.9, "band_gap_eV": 0.0, "states_at_fermi_level_per_eV_per_atom": 0.4, "unenhanced_sommerfeld_coefficient_mJ_per_K2_per_mol_of_atoms": 0.95, "density_g_per_cm3": 10.03, "volume_Å3_per_atom": 10.35, "magnetic_order": "none", "formation_energy_with_spin_orbit_eV_per_atom": -0.671, "band_gap_with_spin_orbit_eV": 0.0, "states_at_fermi_level_with_spin_orbit_per_eV_per_atom": 0.4, "dimensions_of_bonding": 3, "is_polar": false, "nearest_neighbours_Å": {"B–B": 1.71, "Ru–B": 2.27, "Pa–B": 2.67}, "neighbours": {"Pa": "14 B at 2.67 to 2.77 Å, 4 Ru (2 at 2.96 and 2 at 3.15 Å) and 5 Pa (2 at 3.60, 1 at 3.76 and 2 at 3.79 Å)", "Ru": "10 B (2 at 2.27, 4 at 2.35 and 4 at 2.43 Å), 1 Ru at 2.77 Å and 4 Pa (2 at 2.96 and 2 at 3.15 Å)", "B1": "3 B (1 at 1.79 and 2 at 1.87 Å), 2 Ru at 2.27 Å and 4 Pa at 2.75 Å", "B2": "3 B (1 at 1.71 and 2 at 1.75 Å), 4 Ru at 2.43 Å and 2 Pa at 2.67 Å", "B3": "3 B (1 at 1.75, 1 at 1.77 and 1 at 1.87 Å), 2 Ru at 2.35 Å and 4 Pa (2 at 2.74 and 2 at 2.77 Å)"}, "lowest_mixture_of_other_formulas": [{"formula": "PaB4", "space_group": "P4/mbm", "share_of_atoms": 0.625, "formation_energy_eV_per_atom": -0.643, "structure_is_by_analogy": true}, {"formula": "PaRu4B4", "space_group": "I4_1/acd", "share_of_atoms": 0.375, "formation_energy_eV_per_atom": -0.572, "structure_is_by_analogy": true}], "energy_above_that_mixture_meV_per_atom": -43}, "notes_on_the_results": {"notes": ["The formation energy is relative to tetragonal Pa, hcp Ru and α-rhombohedral B.", "Another structure of this formula, one built by analogy with a form of PuRuB₄, in space group Pbam, lies 2 meV per atom above the crystal, which counts as a tie, and has nearly the same volume.", "The relaxed crystal is itself among the listed phases, one built by analogy with a form of PuRuB₄.", "No lower state came from starting with parallel or opposed spins."]}, "run_times": {"relaxation_and_ground_state": ["The learned potential PET-MAD, first guess at the structure, which DFT may not use (12 atoms): 12 s on 4 vCPUs (Intel Xeon).", "r²SCAN single point, 9 runs (12 atoms): from 7 s (250 k-points, light settings) to 34 s (250 k-points, spin-polarised, light settings) on 4 vCPUs (Intel Xeon), summing to 3.0 min.", "r²SCAN single point, 4 runs (24 atoms, spin-polarised, light settings): from 12 s (128 k-points) to 19 s (120 k-points) on 16 vCPUs (Intel Xeon), summing to 63 s.", "r²SCAN relaxation (12 atoms, 300 k-points, 7 steps): 15 s on 16 vCPUs (Intel Xeon).", "r²SCAN single point with band energies (12 atoms, 384 k-points, bands at 297 k-points): 12 s on 16 vCPUs (Intel Xeon).", "r²SCAN single point with density of states (12 atoms, 150 k-points, 1,200-point k-mesh for the density of states): 13 s on 16 vCPUs (Intel Xeon).", "r²SCAN+SOC single point with density of states (12 atoms, 150 k-points, 1,200-point k-mesh for the density of states): 26 s on 16 vCPUs (Intel Xeon).", "Together these used 47 vCPU-minutes."]}}